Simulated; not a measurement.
{"formula": "LiAlSn", "space_group": "F-43m", "property": "refractive index and optical absorption", "method": {"name": "r²SCAN by independent particles, moved to HSE06's gap, without excitons, local fields, phonons or spin–orbit coupling", "program": "dft", "known_error": "In our tests on 54 crystals with direct gaps over 1.2 eV, it missed the refractive index measured below the gap by 3% on average, while Abbe numbers were about a quarter too high, and absorption near the edge was often only half the measured."}, "notes": ["Coordinates of k are in the reciprocal axes of the conventional cell.", "The remaining notes are on the crystal's structure and ground state.", "With spin–orbit coupling a gap in r²SCAN is usually too narrow, so it needn't be nearer the real one than the gap without."], "caution": "Some of these results are doubtful; see the notes after them.", "structure": {"cell": {"a": 6.403}, "sites": [["Li", "4a", 0, 0, 0], ["Al", "4c", 0.25, 0.25, 0.25], ["Sn", "4b", 0.5, 0.5, 0.5]], "relaxed_in": "r²SCAN", "starting_structure": "a calculated one from the Alexandria database"}, "values": {"refractive_index_at_long_wavelengths": 4.31, "electronic_permittivity": 18.5, "refractive_index_at_589_nm": 5.46, "abbe_number": null, "onset_of_direct_absorption_at_1_per_μm_eV": 1.73, "onset_above_band_gap_eV": 1.27, "onset_of_direct_absorption_at_10_per_μm_eV": 1.74, "direct_absorption_at_589_nm_per_μm": 59, "efficiency_of_an_ideal_solar_cell_0.5_μm_thick_by_direct_absorption_percent": 3.6}, "ground_state": {"method": "r²SCAN", "program": "dft", "energy_above_hull_meV_per_atom": 32, "magnetic_order": "none"}, "notes_on_the_results": {"notes": ["Every transition is moved up by 0.23 eV, which makes the least direct gap 1.73 eV, as in HSE06. The band gap in HSE06 is 0.46 eV, and without phonons nothing is absorbed between the two.", "The transition across r²SCAN's least direct gap, at a point near k = (0.06, 0.06, 0), is allowed: its Kane energy 2|p|²/m is 6.35 eV, as a mean over polarisations. Another strong transition lies only 0.13 eV higher, and isn't counted.", "Up to 9 eV, the mean ε₂, smoothed by 0.1 eV, has peaks of 31 at 2.0 eV and 44 at 3.3 eV.", "Light of 589 nm lies above the direct gap, so the index there is the real part of a complex one, which we haven't tested and which can change fast with the wavelength. The index doesn't rise from 656 nm to 486, where it is 6.92 and 4.80, so it has no Abbe number.", "Sunlight (AM1.5G) offers 66.8 mA/cm² above the band gap of 0.46 eV, of which a film 500 nm thick on a mirror, with no reflection at its front, absorbs 21.6 by direct transitions. With only the radiative loss of a perfect absorber with that gap, a film's efficiency would be 3.6%. With so indirect a gap a real film also absorbs with a phonon's help, as silicon does, and could be far more efficient.", "Spin–orbit coupling, which is left out, narrows the least direct gap by 0.15 eV, and may move the onsets by as much. A solar cell's efficiency could be far from this one.", "The onsets share the error of HSE06's gap. In our tests on 27 semiconductors to which it gave under 1 eV, HSE06 missed the measured gap by 0.2 eV on average.", "The remaining notes are on the crystal's structure and ground state.", "The crystal lies 32 meV per atom above another structure of this formula, one built by analogy with a form of LiAlGe, in space group F-43m too but with its atoms arranged differently.", "In r²SCAN, a gap as narrow as this crystal's is often half the real one, or less."]}, "run_times": {"this_property": ["HSE06 single point with band energies (3 atoms, 6×6×6 k-mesh, bands at 3 k-points): 7 s on 16 vCPUs (Intel Xeon).", "r²SCAN single point with independent-particle optics (3 atoms, 8×8×8 k-mesh, 24 bands, k·p interpolation between the k-points): 12 s on 4 vCPUs (Intel Xeon).", "r²SCAN single point with independent-particle optics (3 atoms, 8×8×8 k-mesh, 1 k-point for the optics, 6 empty bands): 4 s on 4 vCPUs (Intel Xeon).", "Together these used 2.9 vCPU-minutes."]}}